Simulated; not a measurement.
{"formula": "Ag2Al2Te3S", "space_group": "C2", "property": "point defect", "of": {"defect": "S on Al's site"}, "method": {"name": "HSE06 supercell at one k-point, with the atoms held where r²SCAN+rVV10 left them after a search in PBEsol, and corrected for its size", "program": "VASP 6.6.1, with our DFT code for the band gap and the permittivities, and pydefect 0.10.1 for the correction", "known_error": "This sort of defect wasn't checked systematically, but donors' levels deeper than 0.1 eV were 0.3 eV from measured ones on average, and anion vacancies' 0.5 eV."}, "notes": ["Charges from +3 to −3 were calculated, in a supercell of 48 atoms whose images lie 11.5 Å apart. There, at one mean-value k-point, away from Γ, VASP relaxed 32 defect structures with PBEsol, and then, with r²SCAN+rVV10, the best at each charge that the defect held. A relaxation stops, often at its first step in the second functional, once it is predicted to gain under 4 meV more in the first or 8 meV in the second, and that gain is counted. One that runs out of steps may have up to 50 meV left. The size correction (after Kumagai and Oba) uses a static permittivity of 8.9 to 9.5 by axis.", "The remaining notes are on the crystal's structure and ground state.", "r²SCAN+rVV10 puts Cu's and Ag's filled d levels too high, so such a compound's gap is typically 0.6 to 1.1 eV too narrow, and can close."], "caution": "Some of these results are doubtful; see the notes after them.", "structure": {"cell": {"a": 12.931, "b": 6.252, "c": 6.12, "beta": 116.75}, "sites": [["Ag", "4c", 0.1121, 0, 0.8313], ["Al", "4c", 0.1183, 0.4647, 0.3849], ["Te", "2a", 0, 0.7032, 0], ["Te", "4c", 0.2476, 0.2207, 0.2635], ["S", "2b", 0, 0.2751, 0.5]], "relaxed_in": "r²SCAN+rVV10", "starting_structure": "a calculated one, made by putting other elements into a structure from the Materials Project or the Crystallography Open Database and relaxing it with the learned potential PET-OMat"}, "values": {"host_band_gap_eV": 2.15, "stable_charges": [0, -1, -2, -3], "transition_levels": [{"charges": "0/-1", "above_valence_band_eV": null, "below_conduction_band_eV": null}, {"charges": "-1/-2", "above_valence_band_eV": 1.5, "below_conduction_band_eV": 0.65}, {"charges": "-2/-3", "above_valence_band_eV": 1.74, "below_conduction_band_eV": 0.41}]}, "ground_state": {"method": "r²SCAN+rVV10", "program": "our DFT code", "energy_above_hull_meV_per_atom": 37, "magnetic_order": "none"}, "notes_on_the_results": {"notes": ["VASP then ran HSE06 on five of the defect's structures and on the perfect cell, with the atoms held. Those are the states that were stable in r²SCAN or might become so, and the hybrid hasn't tested any other charge. The valence-band top is the perfect cell's highest level, moved by r²SCAN's step from its k-point to the true top, and the gap of 2.2 eV is HSE06's by our DFT code. These values leave out spin–orbit coupling, which narrows the ground state's gap by 0.09 eV.", "A carrier that is widely spread in r²SCAN isn't shown to be localised in the hybrid. In so small a cell its exchange with itself and the size correction then make its level too deep, so that isn't settled. In our tests such acceptors came out 0.15 to 0.35 eV deeper than measured.", "As the Fermi level rises through the gap, the defect's charge goes from 0 to −1, then −2, then −3. (0/−1) isn't settled, and came out 0.47 eV above the valence-band top and 1.68 eV below the conduction-band bottom. (−1/−2) lies 1.50 eV above the valence-band top and 0.65 eV below the conduction-band bottom. (−2/−3) lies 1.74 eV above the valence-band top and 0.41 eV below the conduction-band bottom. No positive state was found to be stable in the gap (though the crossing (+1/0) lies only 0.28 eV inside the valence band).", "Counting from the valence-band top, the study from r²SCAN+rVV10's energies, in the same gap, has (0/−1) at 0.27 eV; (−1/−2) at 1.49 eV; (−2/−3) at 1.74 eV. Not all of that study's levels are settled.", "At a charge of 0, with one unpaired electron and 39% of the atoms' spin on two Te, it has 1 Al at 2.22 Å, 1 Te at 2.50 Å and 1 Ag at 2.53 Å, where Al had 1 S at 2.28 Å and 3 Te at 2.61 Å (of which 2 Te are now 4.61 to 4.68 Å away and 1 S is now 4.00 Å away), and lies 3.0 Å off the site, and one Ag atom has moved 4.0 Å towards the defect's site, and two Te have formed a bond of 2.90 Å. At a charge of −1, it has 1 Al at 2.22 Å, 1 Te at 2.47 Å and 1 Ag at 2.53 Å, where Al had 1 S at 2.28 Å and 3 Te at 2.61 Å (of which 2 Te are now 4.69 to 4.79 Å away and 1 S is now 4.10 Å away), and lies 3.2 Å off the site, and one Ag atom has moved 3.8 Å towards the defect's site, and two Te have formed a bond of 2.94 Å. At a charge of −2, with one unpaired electron and 50% of the atoms' spin on one Te, it has 1 Al at 2.19 Å, 1 Te at 2.47 Å and 1 Ag at 2.63 Å, where Al had 1 S at 2.28 Å and 3 Te at 2.61 Å (of which 2 Te are now 4.49 to 4.81 Å away and 1 S is now 3.66 Å away), and lies 2.8 Å off the site, and one Ag atom has moved 4.1 Å towards the defect's site, and two Te have formed a bond of 3.31 Å. At a charge of −3, it has 1 Al at 2.23 Å, 1 Te at 2.52 Å and 1 Ag at 2.61 Å, where Al had 1 S at 2.28 Å and 3 Te at 2.61 Å (of which 2 Te are now 4.17 to 4.22 Å away and 1 S is now 3.33 Å away), and lies 2.1 Å off the site, and one Ag atom has moved 4.8 Å towards the defect's site, and two Te have formed a bond of 3.23 Å.", "At a charge of 0, −1, −2 and −3 it has moved so far that it is really an interstitial beside a vacancy. Only the nearest neighbours are listed, so longer bonds may be left out."]}, "run_times": {"this_property": ["Our DFT code, r²SCAN single point, 2 runs (8 atoms): 8 s (48 k-points) and 11 s (180 k-points) on 4 vCPUs.", "Our DFT code, r²SCAN single point with band energies, 3 runs (8 atoms): from 8 s (48 k-points, bands at 5 k-points) to 20 s (48 k-points, bands at 106 k-points) on 4 vCPUs, summing to 36 s.", "Our DFT code, HSE06 single point with band energies (8 atoms, 50 k-points, bands at 4 k-points): 2.2 min on 16 vCPUs (AMD EPYC).", "Our DFT code, r²SCAN DFPT Γ-point phonons, permittivity and Born charges with their ground state (8 atoms, 72 k-points, further k-points of its own for the field's response): 76 s on 16 vCPUs (Intel Xeon).", "pydefect, finite-size charge corrections, 39 runs: 2 to 3 s each on 4 vCPUs, summing to 85 s.", "Its runs, timed or not, include those on the perfect crystal, and the semilocal search for the defect's structures."]}}